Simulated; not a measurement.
{"formula": "Ga2S3", "space_group": "P6_1", "property": "band gap under pressure", "method": {"name": "r²SCAN, from cells of slightly less and more volume with the shape and atoms relaxed, at 0 K", "program": "dft", "known_error": "In our tests of r²SCAN on nine mostly stiff crystals without moments, the gap's dE/d ln V was on average 1.0 eV from the measured one and its dE/dP 7 meV per GPa, though a soft crystal's error per GPa can be many times that."}, "notes": ["The remaining notes are on the crystal's structure and ground state.", "The gap in r²SCAN is typically 20 to 30% too narrow, by our tests."], "structure": {"cell": {"a": 6.476, "c": 18.141}, "sites": [["Ga", "6a", 0.0055, 0.3313, 0], ["Ga", "6a", 0.018, 0.3641, 0.6636], ["S", "6a", 0.0012, 0.3455, 0.8721], ["S", "6a", 0.0149, 0.3341, 0.5363], ["S", "6a", 0.0129, 0.6743, 0.7112]], "relaxed_in": "r²SCAN", "starting_structure": "a calculated one from the Materials Cloud three-dimensional crystals database, as copied in the data set Massive Atomic Diversity"}, "values": {"gap_slope_with_pressure_meV_per_GPa": 61.3, "gap_slope_with_log_volume_eV": -2.23, "least_direct_gap_slope_with_log_volume_eV": -2.23, "hydrostatic_bulk_modulus_GPa": 36.5}, "measured": ["Measured on Ga2S3 (Cc): bulk modulus 47 GPa (powder, high-pressure X-ray diffraction).", "Measured on Ga2S3 (Cc): bulk modulus 49 GPa (powder, high-pressure X-ray diffraction data of Lai et al.)."], "ground_state": {"method": "r²SCAN", "program": "dft", "energy_above_hull_meV_per_atom": 0, "band_gap_eV": 2.31, "magnetic_order": "none"}, "notes_on_the_results": {"notes": ["With 2% less and more volume (steps of 0.02 in ln V), and the shape and atoms relaxed, the pressure changes by +0.77 and −0.68 GPa, which is a bulk modulus of 36.5 GPa. Each 1% of volume changes a by 0.40% and c by 0.19%.", "The r²SCAN gap changes by +46 meV when squeezed and by −43 meV when stretched, so dE/d ln V is −2.23 eV and dE/dP is 61.3 meV per GPa.", "The gap stays direct, so the least direct gap has nearly the same slope."]}, "run_times": {"this_property": ["r²SCAN relaxation in a fixed cell, 7 runs (30 atoms, 72 k-points): from 28 s (2 steps) to 2.1 min (5 steps) on 16 vCPUs (AMD EPYC), summing to 6.9 min.", "r²SCAN single point with band energies, 3 runs (30 atoms, 32 k-points, bands at 24 k-points): 19 to 53 s each on 16 vCPUs (AMD EPYC), summing to 92 s.", "Together these used 2.3 vCPU-hours."]}}